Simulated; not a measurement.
{"formula": "ScCu6Zn6", "space_group": "Immm", "property": "electric field gradients and quadrupole couplings", "method": {"name": "r²SCAN", "program": "dft", "known_error": "In our tests on 74 crystals, 83 quadrupole couplings of various elements lay typically 10% from the measured ones, and within 25% four times in five, though small ones can be far off."}, "notes": ["The gradients are for atoms at rest. Vzz is the tensor's principal value of largest size. A coupling is the size of eQVzz/h, for the isotope's tabulated quadrupole moment Q (Stone, IAEA, INDC(NDS)-0833, 2021). A site's number counts its element's sites in the structure's order."], "caution": "Some of these results are doubtful; see the notes after them.", "structure": {"cell": {"a": 4.86, "b": 8.422, "c": 8.568}, "sites": [["Sc", "2a", 0, 0, 0], ["Cu", "4h", 0, 0.2763, 0.5], ["Cu", "8k", 0.25, 0.25, 0.25], ["Zn", "4g", 0, 0.3436, 0], ["Zn", "4i", 0, 0, 0.3483], ["Zn", "4j", 0.5, 0, 0.1986]], "relaxed_in": "r²SCAN", "starting_structure": "a calculated one from the Alexandria database"}, "values": {"sites": {"Sc": {"Vzz_1e21_V_per_m2": 0.84, "asymmetry": 0.14, "isotope": "45Sc", "quadrupole_coupling_size_MHz": 4.45, "highest_NQR_line_MHz": 0.952}, "Cu1": {"Vzz_1e21_V_per_m2": -3.81, "asymmetry": 0.42, "Vzz_axis": "along c", "isotope": "63Cu", "quadrupole_coupling_size_MHz": 20.3, "highest_NQR_line_MHz": 10.4}, "Cu2": {"Vzz_1e21_V_per_m2": -2.93, "asymmetry": 0.88, "Vzz_axis": "at 31° to its shortest bond (to Cu)", "isotope": "63Cu", "quadrupole_coupling_size_MHz": 15.6, "highest_NQR_line_MHz": 8.76}, "Zn1": {"Vzz_1e21_V_per_m2": 2.07, "asymmetry": 0.86, "isotope": "67Zn", "quadrupole_coupling_size_MHz": 6.11, "highest_NQR_line_MHz": 1.65}, "Zn2": {"Vzz_1e21_V_per_m2": 3.28, "asymmetry": 0.93, "isotope": "67Zn", "quadrupole_coupling_size_MHz": 9.69, "highest_NQR_line_MHz": 2.59}, "Zn3": {"Vzz_1e21_V_per_m2": -5.44, "asymmetry": 0.5, "isotope": "67Zn", "quadrupole_coupling_size_MHz": 16.0, "highest_NQR_line_MHz": 4.61}}}, "ground_state": {"method": "r²SCAN", "program": "dft", "energy_above_hull_meV_per_atom": 12, "magnetic_order": "none"}, "notes_on_the_results": {"notes": ["At Cu2, a coarser mesh of k-points changes the gradient by 6%.", "By Löwdin's projections, Cu1's d orbitals hold 9.79 electrons, and dxy + dx²−y² − (dxz + dyz)/2 − dz² is +0.01, with z along the axis of Vzz; Cu2's d orbitals hold 9.80 electrons, and dxy + dx²−y² − (dxz + dyz)/2 − dz² is +0.01, with z along the axis of Vzz. These counts move charge from anions to cations, so they compare only between sites with like neighbours, and to about 0.03 electron. A positive imbalance makes Vzz more positive, but uneven p orbitals, which aren't counted, often outweigh it.", "At Sc, Zn1, Zn2 and Zn3, a coarser mesh of k-points may change the gradient by up to a quarter, or by 0.04 × 10²¹ V/m² where it is small.", "Where the asymmetry is near 1, Vzz's sign and axis say little."]}, "run_times": {"this_property": ["r²SCAN single point with electric field gradients, 2 runs (13 atoms): 13 s (500 k-points) and 23 s (1,215 k-points) on 16 vCPUs (AMD EPYC).", "r²SCAN single point (13 atoms, 500 k-points): 16 s on 16 vCPUs (AMD EPYC).", "Together these used 14 vCPU-minutes."]}}